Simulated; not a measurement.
{"formula": "Zr3FeSi3", "space_group": "C2/m", "property": "magnetic ground state among collinear orders", "method": {"name": "r²SCAN", "program": "dft", "known_error": "On metals of V to Ni other than oxides and halides in our tests, it told rightly whether a magnet has a net moment or is an antiferromagnet in 82 of 96, made strong magnets' net moments 14% too large on average, and gave moments to 13 of 22 that have no magnetic order. Its competing phases and elements may have used any of our builds. Put on one zero, their energies agreed within 0.13 meV per atom in nine of ten, but about one magnetic run in fifty ended in another state."}, "notes": ["The moments are spins alone, and a site's is that within a sphere whose radius is about 0.4 of its atom's shortest bond.", "r²SCAN puts the magnetic metals Cr, Fe and Co too low in energy beside many of their compounds, so one that has been made can seem unstable, most of all where that element is among its competing phases.", "Plain r²SCAN's moments in the antiferromagnetic metals that we tested were about right where the measured ones are large, but 1 to 2 μB too high where those are about 2 μB or less. Plain r²SCAN also gives moments, small or large, to many metals that have no magnetic order."], "caution": "Some of these results are doubtful; see the notes after them.", "values": {"magnetic_order": "antiferromagnetic", "kind_of_order_is_decided_in_this_method": true, "net_moment_μB_per_formula_unit": 0.0, "site_moments_μB": {"Fe": [1.88, -1.88]}, "list_of_orders": [{"order": "the ground state's order (spins opposed in half of the Fe–Fe pairs at 2.99 Å, none at 4.97 Å and none at 9.98 Å)", "energy_meV_per_magnetic_atom": -62}, {"order": "spins opposed in half of the Fe–Fe pairs at 2.99 Å, all at 4.97 Å and none at 9.98 Å", "energy_meV_per_magnetic_atom": -61}, {"order": "spins opposed in half of the Fe–Fe pairs at 2.99 Å, none at 4.97 Å and all at 9.98 Å", "energy_meV_per_magnetic_atom": -61}, {"order": "spins opposed in all of the Fe–Fe pairs at 2.99 Å, all at 4.97 Å and all at 9.98 Å", "energy_meV_per_magnetic_atom": -30}, {"order": "parallel spins", "energy_meV_per_magnetic_atom": 0}]}, "structure": {"cell": {"a": 9.967, "b": 3.855, "c": 12.983, "beta": 110.49}, "sites": [["Zr", "4i", 0.0244, 0, 0.3782], ["Zr", "4i", 0.1063, 0, 0.9204], ["Zr", "4i", 0.2461, 0, 0.2261], ["Fe", "4i", 0.2646, 0, 0.5915], ["Si", "4i", 0.3661, 0, 0.4521], ["Si", "4i", 0.3858, 0, 0.9251], ["Si", "4i", 0.4613, 0, 0.7649]], "relaxed_in": "r²SCAN", "starting_structure": "a calculated one from the Alexandria database"}, "ground_state": {"method": "r²SCAN", "program": "dft", "energy_above_hull_meV_per_atom": 9}, "notes_on_the_results": {"notes": ["By their coarse meshes of k-points, the list's energies can be several meV off.", "Spins are opposed in half of the Fe–Fe pairs at 2.99 Å and in all at 3.86 Å. The spins form (1 1 −1) layers 1.2 to 2.3 Å apart, two up and two down.", "No state is clearly lower than this one, of those found from 28 collinear starts. The list's distances and energies, per Fe, are from rougher runs with fewer k-points, on one structure close to the final one. With the two compared states relaxed and with the full k-points, this state lies 40 meV per Fe below parallel spins. The list leaves out further states, from −24 up.", "In its magnetic order, a distortion shifts atoms by up to 0.03 Å, which is averaged out in the structure that is given."]}}